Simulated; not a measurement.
{"material": "amorphous Si₂Ta₂O₉ on monolayer MoS₂", "family": "amorphous insulators on monolayer channels", "design": {"channel": "MoS2", "host": "Si", "guest": "Ta", "share": 0.5, "nitrogen": 0}, "what": "one periodic stack of amorphous Si₂Ta₂O₉ and monolayer MoS₂, with two interfaces", "formula": "Mo12Ta18H8O85S24Si18", "method": "A stack is periodic, with one perfect trigonal prismatic sheet of 12 formula units between the two faces of a film of the insulator. The film was melted and quenched alone by the learned potential PET-MAD, with every mass set to 25 u, and four hydrogens on each face, which extra anions balance (two H₂O in an oxide). Restraints kept it within 21 Å, the anions apart, and each hydrogen on an anion near its face. That potential, with D3's dispersion, laid the sheet on the film and set the stack's height. Then r²SCAN+rVV10 relaxed its atoms for up to about eight steps at Γ, and r²SCAN at one other k-point lined up the sheet and the film's middle by the potentials at their atoms. The insulator's edges are medians over 6 cells of the glass alone, which PET-MAD quenched and r²SCAN relaxed. They are from PBE0 with 1/ε∞ of exact exchange, in one snapshot of PET-MAD's zero-point and 300 K vibrations. The sheet is cut from the 2H crystal, as r²SCAN+rVV10 relaxes that. Its edges are the free sheet's in HSE06, each moved as spin–orbit coupling moves r²SCAN's. The code is our DFT code, but for the crystal, the spin–orbit shifts and the glass's ε∞, which are VASP's.", "check_against_measurements": {"summary": "This method failed its check, against 20 barriers for holes by photoemission on MoS₂ and WS₂ of one or more layers. A change of insulator was 1.31 eV off (root mean square), where 0.5 was allowed and predicting no change gives 1.28. The values were 1.0 eV off, and the worst, one each of TiO₂ and ZnO, 2.5 eV. Three changes of channel on silica were 0.95 eV off, against 0.57. Six conduction edges by internal photoemission were from 0.4 eV too low to 1.4 eV too high. These figures are from before hydrogen was tethered to the anions in the melt. The channel's gap, which the barrier for electrons subtracts, is unchecked, as are the density, the permittivity and the bonds.", "properties": {}}, "caveats": ["The barriers rest on the dipoles of the film's faces, which the potential and the assumed amount of hydrogen set, and the standard errors leave that out. The potential feels no long-range field, and nothing keeps a film unpolarised. So a stack's barriers are for the film's middle, between faces whose own can differ by 2 eV. An insulator that is grown on a sheet may meet it quite differently, and its screening of the sheet's gap isn't included.", "A stack has a gap if r²SCAN gives it over 0.3 eV at its one k-point. The others are averaged in, and the mean is unsound if they are the majority.", "By our own rule, a cell is partly crystallised if its cations' strongest Bragg peak is over half a perfect crystal's. Glassy ones have 0.15 to 0.4 of it, and some lie between.", "The hybrid's gaps of these glasses can miss those of real films by about 2 eV either way. Silica's is 9.9 eV against a measured 8.9 (Afanas'ev and Stesmans, 2000).", "The quick quench leaves defects in some films, such as molecules of water, or silicon with under four anions."], "against_photoemission": "This very pair wasn't compared. In the check's SiO₂ on monolayer MoS₂, the insulator's conduction edge over the channel's valence edge is 1.41 eV above one group's measured value. In the check's SiO₂ on multilayer MoS₂, the insulator's conduction edge over the channel's valence edge is 0.97 eV above one group's measured value. This design may miss by another amount.", "this_stack": {"electron_barrier_ev": 1.926, "hole_barrier_ev": 2.741, "r2scan_gap_at_one_k_point_ev": 2.103}, "mean_of_all_stacks": {"electron_barrier_ev": 1.245, "hole_barrier_ev": 3.424, "percent_with_a_gap": 100.0}, "partly_crystallised": false, "strongest_bragg_peak_of_the_cations": 0.329, "closest_pair_across_without_hydrogen": {"atoms": "S–O", "angstrom": 2.84}, "hydrogens_on_no_anion": 0, "oxygens_with_two_or_more_hydrogens": 1, "silicons_with_under_four_anions": 0, "quench_ps": 13.8, "structure_from_learned_potential": {"lattice_angstrom": [[11.0, 0.0, 0.0], [-5.5, 9.526, 0.0], [0.0, 0.0, 28.556]], "sites_fractional": [["Mo", 0.1644, 0.6845, 0.0497], ["S", 0.8324, 0.3514, 0.9949], ["S", 0.8308, 0.3519, 0.1034], ["Mo", 0.3301, 0.0179, 0.049], ["S", 0.999, 0.686, 0.995], ["S", 0.9969, 0.6843, 0.1039], ["Mo", 0.1637, 0.185, 0.05], ["S", 0.8322, 0.8532, 0.9948], ["S", 0.8295, 0.8503, 0.1035], ["Mo", 0.331, 0.5176, 0.0496], ["S", 0.9979, 0.1847, 0.9955], ["S", 0.9977, 0.1855, 0.1045], ["Mo", 0.4978, 0.8511, 0.0497], ["S", 0.1645, 0.518, 0.9952], ["S", 0.1647, 0.5183, 0.1042], ["Mo", 0.4968, 0.3507, 0.0483], ["S", 0.1624, 0.0192, 0.9957], ["S", 0.1646, 0.0184, 0.1041], ["Mo", 0.6639, 0.6849, 0.0483], ["S", 0.329, 0.3506, 0.9948], ["S", 0.3324, 0.3516, 0.1038], ["Mo", 0.8311, 0.0189, 0.0498], ["S", 0.4964, 0.6845, 0.9948], ["S", 0.4988, 0.6846, 0.1038], ["Mo", 0.6642, 0.1847, 0.0489], ["S", 0.3314, 0.8499, 0.9953], ["S", 0.331, 0.8531, 0.1036], ["Mo", 0.8312, 0.5182, 0.0488], ["S", 0.497, 0.1833, 0.9943], ["S", 0.4972, 0.1853, 0.1028], ["Mo", 0.9978, 0.8517, 0.0497], ["S", 0.6645, 0.5179, 0.9938], ["S", 0.6632, 0.5189, 0.1018], ["Mo", 0.9982, 0.3512, 0.0496], ["S", 0.6643, 0.0175, 0.9951], ["S", 0.6636, 0.0192, 0.104], ["O", 0.7735, 0.4636, 0.616], ["O", 0.5858, 0.3511, 0.7039], ["O", 0.7744, 0.6577, 0.2031], ["Ta", 0.2418, 0.7793, 0.6096], ["O", 0.0537, 0.6465, 0.5949], ["Si", 0.1736, 0.4692, 0.6462], ["O", 0.0089, 0.3028, 0.789], ["Si", 0.7382, 0.504, 0.2231], ["O", 0.2391, 0.3619, 0.3098], ["O", 0.2761, 0.1079, 0.8155], ["O", 0.2945, 0.3527, 0.4001], ["Si", 0.493, 0.9064, 0.533], ["O", 0.4538, 0.3024, 0.5022], ["O", 0.384, 0.3267, 0.7499], ["O", 0.7622, 0.1666, 0.3914], ["Ta", 0.6423, 0.0186, 0.6388], ["Ta", 0.4075, 0.7283, 0.8219], ["Si", 0.0313, 0.913, 0.6142], ["Ta", 0.7553, 0.8072, 0.2291], ["Si", 0.9757, 0.9858, 0.7087], ["O", 0.4144, 0.9115, 0.6476], ["O", 0.9254, 0.5292, 0.5153], ["Ta", 0.6231, 0.826, 0.7261], ["Ta", 0.1276, 0.299, 0.3666], ["O", 0.8369, 0.1024, 0.6235], ["Ta", 0.978, 0.4775, 0.2808], ["Ta", 0.598, 0.4538, 0.4823], ["O", 0.0081, 0.1951, 0.4178], ["O", 0.499, 0.1069, 0.2183], ["O", 0.8416, 0.3318, 0.3159], ["O", 0.1, 0.3244, 0.6164], ["Si", 0.8596, 0.1734, 0.4358], ["O", 0.9739, 0.8829, 0.668], ["O", 0.7249, 0.4081, 0.4526], ["O", 0.0832, 0.8753, 0.8287], ["O", 0.8951, 0.31, 0.4669], ["O", 0.8297, 0.3264, 0.7302], ["O", 0.1592, 0.5418, 0.2601], ["O", 0.954, 0.2901, 0.2425], ["O", 0.3531, 0.7288, 0.1931], ["O", 0.2689, 0.6168, 0.6204], ["O", 0.3377, 0.867, 0.7852], ["O", 0.6739, 0.2943, 0.8948], ["O", 0.0957, 0.4498, 0.3683], ["Si", 0.4728, 0.242, 0.7434], ["O", 0.2489, 0.7455, 0.8578], ["Si", 0.9502, 0.1892, 0.8321], ["O", 0.4041, 0.7285, 0.7237], ["O", 0.1832, 0.7576, 0.6918], ["O", 0.5894, 0.0008, 0.5758], ["O", 0.9895, 0.5606, 0.4252], ["Si", 0.2694, 0.3154, 0.2592], ["O", 0.0601, 0.5547, 0.7594], ["O", 0.7466, 0.0706, 0.2874], ["O", 0.0229, 0.6119, 0.3305], ["O", 0.6378, 0.8492, 0.6585], ["O", 0.2431, 0.72, 0.3878], ["O", 0.5852, 0.8348, 0.7925], ["O", 0.335, 0.5411, 0.7958], ["O", 0.5589, 0.8122, 0.5105], ["Si", 0.1052, 0.0198, 0.8045], ["O", 0.0858, 0.0038, 0.7487], ["Ta", 0.9279, 0.0979, 0.2651], ["Si", 0.0027, 0.1593, 0.6296], ["O", 0.5137, 0.9751, 0.3485], ["O", 0.8954, 0.5796, 0.6973], ["O", 0.3886, 0.75, 0.2978], ["O", 0.7741, 0.0258, 0.4628], ["O", 0.121, 0.18, 0.2418], ["Ta", 0.2841, 0.947, 0.8421], ["O", 0.6531, 0.3779, 0.1872], ["Ta", 0.3584, 0.6376, 0.2421], ["Si", 0.8856, 0.4515, 0.4652], ["O", 0.9166, 0.7836, 0.5821], ["Ta", 0.6655, 0.2139, 0.8357], ["O", 0.5168, 0.4224, 0.3491], ["Ta", 0.3805, 0.8955, 0.7179], ["Ta", 0.4223, 0.7779, 0.3624], ["O", 0.0466, 0.0627, 0.599], ["O", 0.4359, 0.6098, 0.3636], ["Ta", 0.678, 0.1461, 0.3324], ["O", 0.5429, 0.5355, 0.4333], ["O", 0.9988, 0.1452, 0.3267], ["Si", 0.5313, 0.3499, 0.3024], ["O", 0.7046, 0.5641, 0.5339], ["Ta", 0.3851, 0.4956, 0.7385], ["O", 0.3932, 0.0813, 0.7239], ["O", 0.0035, 0.2636, 0.883], ["O", 0.1797, 0.9161, 0.6111], ["O", 0.0492, 0.4817, 0.6722], ["O", 0.5713, 0.6245, 0.727], ["O", 0.5677, 0.2298, 0.3164], ["Ta", 0.87, 0.5949, 0.5695], ["Si", 0.0843, 0.5904, 0.3797], ["O", 0.5216, 0.9947, 0.4838], ["O", 0.6792, 0.2036, 0.6525], ["Si", 0.0505, 0.6038, 0.7061], ["O", 0.3296, 0.4504, 0.225], ["Ta", 0.755, 0.3843, 0.6794], ["O", 0.8217, 0.9208, 0.7327], ["O", 0.3323, 0.8235, 0.5511], ["O", 0.0093, 0.0811, 0.8251], ["O", 0.5872, 0.9897, 0.7156], ["O", 0.779, 0.1252, 0.8324], ["O", 0.3908, 0.2737, 0.2694], ["O", 0.2703, 0.9719, 0.9072], ["O", 0.5685, 0.2553, 0.7882], ["O", 0.6581, 0.4762, 0.2728], ["Si", 0.9368, 0.3967, 0.7747], ["O", 0.269, 0.4492, 0.6866], ["Si", 0.6069, 0.9153, 0.4637], ["O", 0.0255, 0.1381, 0.685], ["O", 0.5507, 0.8347, 0.4153], ["O", 0.4899, 0.0496, 0.8502], ["O", 0.8296, 0.9872, 0.2047], ["O", 0.8941, 0.5264, 0.2338], ["O", 0.571, 0.7229, 0.2438], ["O", 0.8392, 0.3896, 0.8179], ["O", 0.4641, 0.7102, 0.8765], ["Si", 0.4505, 0.4835, 0.3862], ["O", 0.8657, 0.8913, 0.2807], ["H", 0.0266, 0.3275, 0.2189], ["H", 0.468, 0.0151, 0.2053], ["H", 0.6002, 0.2797, 0.1975], ["H", 0.4215, 0.0995, 0.2364], ["H", 0.0862, 0.2676, 0.8958], ["H", 0.2427, 0.7208, 0.8904], ["H", 0.3542, 0.0241, 0.9257], ["H", 0.7559, 0.3831, 0.9019]]}, "structure_after_r2scan": {"lattice_angstrom": [[11.0, 0.0, 0.0], [-5.5, 9.526, 0.0], [0.0, 0.0, 28.556]], "sites_fractional": [["Mo", 0.1384, 0.6721, 0.0524], ["S", 0.8062, 0.3389, 0.9975], ["S", 0.8064, 0.3391, 0.1064], ["Mo", 0.3041, 0.0051, 0.0516], ["S", 0.9722, 0.6735, 0.9977], ["S", 0.9715, 0.6706, 0.1071], ["Mo", 0.138, 0.1719, 0.0524], ["S", 0.8064, 0.8408, 0.9981], ["S", 0.8016, 0.8362, 0.1076], ["Mo", 0.3055, 0.5057, 0.052], ["S", 0.9709, 0.171, 0.9978], ["S", 0.973, 0.174, 0.1073], ["Mo", 0.4717, 0.8388, 0.0524], ["S", 0.1389, 0.5061, 0.9974], ["S", 0.1393, 0.5056, 0.107], ["Mo", 0.4713, 0.3388, 0.051], ["S", 0.1358, 0.0045, 0.9979], ["S", 0.1392, 0.0059, 0.1073], ["Mo", 0.6375, 0.6719, 0.0512], ["S", 0.3032, 0.3382, 0.997], ["S", 0.3062, 0.339, 0.1065], ["Mo", 0.8049, 0.0061, 0.0532], ["S", 0.471, 0.6726, 0.997], ["S", 0.4726, 0.6717, 0.1065], ["Mo", 0.6388, 0.1721, 0.052], ["S", 0.305, 0.8373, 0.9975], ["S", 0.3049, 0.8404, 0.1065], ["Mo", 0.8049, 0.5056, 0.0519], ["S", 0.4723, 0.1714, 0.997], ["S", 0.4708, 0.1725, 0.1059], ["Mo", 0.9715, 0.8385, 0.0531], ["S", 0.6389, 0.5058, 0.9963], ["S", 0.6363, 0.5056, 0.105], ["Mo", 0.9727, 0.3392, 0.052], ["S", 0.6392, 0.0053, 0.9977], ["S", 0.6371, 0.0059, 0.1075], ["O", 0.7813, 0.4684, 0.6151], ["O", 0.5918, 0.3587, 0.7036], ["O", 0.7807, 0.6543, 0.1994], ["Ta", 0.2477, 0.7845, 0.61], ["O", 0.0606, 0.6515, 0.5943], ["Si", 0.1808, 0.4748, 0.6467], ["O", 0.0177, 0.3122, 0.7875], ["Si", 0.7448, 0.5042, 0.2219], ["O", 0.244, 0.3654, 0.3078], ["O", 0.2839, 0.1133, 0.8142], ["O", 0.2955, 0.3362, 0.3974], ["Si", 0.4997, 0.9123, 0.5329], ["O", 0.4672, 0.2931, 0.5047], ["O", 0.3913, 0.3335, 0.751], ["O", 0.7646, 0.1678, 0.3903], ["Ta", 0.6479, 0.0246, 0.6387], ["Ta", 0.4146, 0.7391, 0.8215], ["Si", 0.0361, 0.9169, 0.6134], ["Ta", 0.7652, 0.8142, 0.2173], ["Si", 0.9829, 0.989, 0.7084], ["O", 0.4218, 0.9188, 0.6473], ["O", 0.9337, 0.5324, 0.5144], ["Ta", 0.6304, 0.8323, 0.7261], ["Ta", 0.1307, 0.2938, 0.3643], ["O", 0.8442, 0.1091, 0.625], ["Ta", 0.9851, 0.4753, 0.2783], ["Ta", 0.6023, 0.4485, 0.4831], ["O", 0.0095, 0.1931, 0.4156], ["O", 0.5265, 0.1041, 0.223], ["O", 0.8507, 0.3298, 0.3142], ["O", 0.1075, 0.3299, 0.6169], ["Si", 0.8634, 0.175, 0.4342], ["O", 0.978, 0.886, 0.6671], ["O", 0.7324, 0.4109, 0.4518], ["O", 0.0906, 0.8828, 0.8299], ["O", 0.9015, 0.3118, 0.4658], ["O", 0.8358, 0.3349, 0.73], ["O", 0.1703, 0.5473, 0.2602], ["O", 0.964, 0.2926, 0.241], ["O", 0.3514, 0.7331, 0.1929], ["O", 0.2758, 0.6222, 0.6206], ["O", 0.3411, 0.8723, 0.7844], ["O", 0.6709, 0.294, 0.8945], ["O", 0.1018, 0.4474, 0.3677], ["Si", 0.4807, 0.2501, 0.7438], ["O", 0.2552, 0.7531, 0.8583], ["Si", 0.961, 0.1993, 0.8309], ["O", 0.4111, 0.7369, 0.7236], ["O", 0.1901, 0.7633, 0.6905], ["O", 0.5978, 0.0072, 0.5753], ["O", 0.9963, 0.5613, 0.4237], ["Si", 0.2764, 0.3176, 0.2578], ["O", 0.065, 0.564, 0.7593], ["O", 0.7565, 0.0719, 0.286], ["O", 0.0249, 0.6077, 0.3289], ["O", 0.6428, 0.8551, 0.6586], ["O", 0.2472, 0.7209, 0.3846], ["O", 0.5929, 0.8459, 0.7919], ["O", 0.3433, 0.5507, 0.7963], ["O", 0.5638, 0.8166, 0.5107], ["Si", 0.1126, 0.0248, 0.8041], ["O", 0.0914, 0.002, 0.7483], ["Ta", 0.9341, 0.095, 0.2621], ["Si", 0.01, 0.1644, 0.63], ["O", 0.5221, 0.9728, 0.3465], ["O", 0.902, 0.5873, 0.6962], ["O", 0.4103, 0.7462, 0.2971], ["O", 0.7781, 0.0287, 0.4623], ["O", 0.1299, 0.1818, 0.2397], ["Ta", 0.2925, 0.9547, 0.8425], ["O", 0.6546, 0.3735, 0.1879], ["Ta", 0.3672, 0.6403, 0.2395], ["Si", 0.893, 0.4542, 0.4641], ["O", 0.9232, 0.7879, 0.5808], ["Ta", 0.6735, 0.2195, 0.8355], ["O", 0.5252, 0.4293, 0.3477], ["Ta", 0.387, 0.903, 0.7175], ["Ta", 0.4283, 0.7753, 0.362], ["O", 0.0513, 0.067, 0.5985], ["O", 0.4292, 0.6014, 0.3677], ["Ta", 0.6841, 0.1462, 0.3303], ["O", 0.5376, 0.5221, 0.4346], ["O", 0.0077, 0.1394, 0.3244], ["Si", 0.5398, 0.3537, 0.3016], ["O", 0.7105, 0.5651, 0.5332], ["Ta", 0.3917, 0.5024, 0.7393], ["O", 0.4022, 0.09, 0.7236], ["O", 0.018, 0.2774, 0.8811], ["O", 0.1852, 0.9208, 0.611], ["O", 0.0562, 0.4877, 0.6725], ["O", 0.5776, 0.6313, 0.7268], ["O", 0.5755, 0.2334, 0.3167], ["Ta", 0.8771, 0.599, 0.5682], ["Si", 0.0889, 0.5877, 0.3775], ["O", 0.5267, 0.9987, 0.4834], ["O", 0.6846, 0.2094, 0.6529], ["Si", 0.0562, 0.6105, 0.7055], ["O", 0.3378, 0.453, 0.2232], ["Ta", 0.7606, 0.3911, 0.6789], ["O", 0.8291, 0.9268, 0.7323], ["O", 0.3399, 0.83, 0.5517], ["O", 0.0193, 0.0907, 0.8234], ["O", 0.5939, 0.9965, 0.7152], ["O", 0.79, 0.1339, 0.8321], ["O", 0.399, 0.2778, 0.2689], ["O", 0.2866, 0.9889, 0.9068], ["O", 0.5765, 0.2637, 0.7885], ["O", 0.6676, 0.4791, 0.2722], ["Si", 0.9432, 0.4047, 0.7744], ["O", 0.2757, 0.4558, 0.6874], ["Si", 0.6111, 0.9181, 0.4635], ["O", 0.0356, 0.1425, 0.6851], ["O", 0.5546, 0.8355, 0.4155], ["O", 0.4992, 0.0495, 0.847], ["O", 0.844, 0.0048, 0.2001], ["O", 0.9008, 0.525, 0.2318], ["O", 0.5822, 0.7339, 0.2327], ["O", 0.8463, 0.3957, 0.8182], ["O", 0.473, 0.7232, 0.8758], ["Si", 0.4491, 0.4746, 0.3866], ["O", 0.8684, 0.8885, 0.2716], ["H", 0.0333, 0.3272, 0.2162], ["H", 0.5034, 0.0207, 0.205], ["H", 0.6135, 0.276, 0.1988], ["H", 0.4383, 0.0897, 0.235], ["H", 0.101, 0.2827, 0.8941], ["H", 0.25, 0.7287, 0.891], ["H", 0.3661, 0.0338, 0.9277], ["H", 0.751, 0.3809, 0.9047]]}, "definitions": "The barrier for holes is the channel's valence edge less the insulator's, and that for electrons is the insulator's conduction edge less the channel's. By our own rule, the glass's valence edge passes over one filled level for every 20 anions, which in oxides usually puts it 0.2 to 0.7 eV under the highest, and with nitrogen can put it further. Its conduction edge passes over up to as many empty levels that are spread over fewer than ten atoms.", "run_times": ["r²SCAN and HSE06 on the channel in our DFT code, 2 runs (3 to 12 atoms): 8 to 30 s each on 16 vCPUs (AMD EPYC, Intel Xeon).", "melt, quench and vibrations of the glass with PET-MAD, 6 runs (104 atoms): 1,718 to 2,191 s each on 4 vCPUs (AMD EPYC).", "r²SCAN relaxation of the glass in our DFT code, 6 runs (104 atoms): 182 to 539 s each on 16 vCPUs (AMD EPYC, Intel Xeon).", "levels of the glass in our DFT code, once with HSE06 and twice with dielectric-dependent PBE0, 6 runs (104 atoms): 229 to 577 s each on 16 vCPUs (AMD EPYC, Intel Xeon).", "melt and quench of the film with PET-MAD, 16 runs (129 atoms): 818 to 2,150 s each on 4 vCPUs (AMD EPYC, Intel Xeon).", "relaxation of the sheet on the film with PET-MAD and D3, 16 runs (165 atoms): 249 to 779 s each on 4 vCPUs (AMD EPYC, Intel Xeon).", "r²SCAN+rVV10 relaxation of the stack in our DFT code, 16 runs (165 atoms): 58 to 163 s each on 16 vCPUs (AMD EPYC, Intel Xeon)."]}